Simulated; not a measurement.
{"formula": "SrBi2O4", "space_group": "I4_1", "property": "second-order optical susceptibility", "method": {"name": "r²SCAN perturbation theory to third order, for the electrons at low frequency with the ions held", "program": "The DFT code, with our own scripts for the figures over directions", "known_error": "In our tests on 17 crystals with gaps over 1.5 eV in r²SCAN, a main entry was typically 15% from the one measured with infrared light and at worst 3 times it, in NaNO₂, and small entries were far rougher."}, "notes": ["The response has local fields but no excitons, and keeps r²SCAN's own gap, which is about 2.8 eV on its k-mesh, though a mesh can miss the band edges.", "d is half of χ⁽²⁾, in Voigt's notation with x, y and z along a, b and c. Symmetry, and Kleinman's at low frequency, gives the entries that aren't listed, and all change sign in the inverted crystal.", "A powder's d is Kurtz and Perry's root mean square over orientations, which ignores phase matching. The largest d is a size, without its sign.", "Miller's ratio is the powder's d over the cube of the mean linear susceptibility.", "Where a cation has a lone pair, as Pb, Bi and Sn can, r²SCAN can greatly overstate the polar distortion, as it did in PbTiO₃ and Sn₂P₂S₆.", "The tests that give the known error had no compound of Bi.", "The values leave out spin–orbit coupling.", "The remaining notes are on the crystal's structure and ground state.", "With spin–orbit coupling a gap in r²SCAN is usually too narrow, so it needn't be nearer the real one than the gap without."], "caution": "The crystal's structure or ground state is in some doubt; see the notes after the results.", "values": {"powder_d_pm_per_V": 1.72, "largest_d_with_pump_and_harmonic_polarised_alike_pm_per_V": 4.06, "light_polarised_for_that_d": "along c", "d_pm_per_V": {"d33": 4.06, "d31": -1.01}, "refractive_indices_for_light_polarised": {"across c": 2.136, "along c": 2.135}, "miller_ratio_pm_per_V": 0.038}, "structure": {"cell": {"a": 6.901, "c": 11.013}, "sites": [["Sr", "4a", 0, 0, 0], ["Bi", "8b", 0.0454, 0.2527, 0.621], ["O", "8b", -0.0065, 0.295, 0.862], ["O", "8b", 0.142, 0.3278, 0.4376]], "relaxed_in": "r²SCAN", "starting_structure": "a calculated one from the Alexandria database"}, "ground_state": {"method": "r²SCAN", "program": "dft", "energy_above_hull_meV_per_atom": 113, "magnetic_order": "none"}, "notes_on_the_results": {"notes": ["The remaining notes are on the crystal's structure and ground state.", "The crystal's relaxation moved far from the starting structure.", "The crystal lies 113 meV per atom above another structure of this formula, one from the Materials Project in space group C2/m.", "Without spin–orbit coupling, a wide gap in r²SCAN of an oxide of Bi is typically within about 10% of the measured edge of absorption."]}, "run_times": {"this_property": ["r²SCAN DFPT Raman tensors and χ⁽²⁾ with their ground state (14 atoms, 4×4×4 k-mesh, further k-points of its own for the field's response): 61 s on 16 vCPUs (AMD EPYC)."]}}